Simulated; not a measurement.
{"formula": "TiO2", "space_group": "Pbcn", "property": "point defect", "of": {"defect": "Al on Ti's site"}, "method": {"name": "r²SCAN supercell at one k-point, searched from several starting structures in PBEsol, relaxed in VASP, given its energies by single points in our DFT code, corrected for its size, and set against HSE06's band edges", "program": "VASP 6.6.1 for the supercells' structures, with our DFT code for their energies, our DFT code for the band edges and the permittivity, and pydefect 0.10.1 for the correction", "known_error": "Twenty-four acceptors' levels were 0.26 eV from measured ones on average, and mostly too deep, and localised holes were up to 0.8 eV too deep; formation energies were 0.5 eV off for Schottky and Frenkel pairs, nearly all in halides, and a like calculation of neutral oxygen vacancies was 0.8 eV off. All those tests but the oxygen vacancies' had VASP's energies for the supercells, and not our DFT code's. The cells weren't relaxed again in our DFT code, which would usually change the energies only slightly. A capture's relaxation and emission peak are more sensitive to that."}, "notes": ["Charges from +1 to −1 were calculated, in a supercell of 96 atoms whose images lie 10.6 Å apart. There, at one mean-value k-point, away from Γ, VASP relaxed nine defect structures with PBEsol, and then, with r²SCAN, the best at each charge that the defect held. A relaxation stops, often at its first step in the second functional, once it is predicted to gain under 4 meV more in the first or 8 meV in the second, and that gain is counted. One that runs out of steps may have up to 50 meV left. The size correction (after Kumagai and Oba) uses a static permittivity of 31 to 88 by axis.", "The remaining notes are on the crystal's structure and ground state.", "A real form can lie above another if it is made at high pressure or temperature. DFT can also misrank two forms, as r²SCAN puts rutile above anatase, and hcp Co above bcc.", "In a wide-gap oxide of Ti, V, Nb, Ta, Mo or W, the gap in r²SCAN is typically 0 to 15% below the measured edge of absorption, by our tests."], "caution": "Some of these results are doubtful; see the notes after them.", "structure": {"cell": {"a": 4.545, "b": 5.513, "c": 4.894}, "sites": [["Ti", "4c", 0, 0.1757, 0.25], ["O", "8d", 0.2289, 0.1182, 0.5808]], "relaxed_in": "r²SCAN", "starting_structure": "a measured one from the Crystallography Open Database"}, "values": {"host_band_gap_eV": 4.19, "stable_charges": [1, 0, -1], "transition_levels": [{"charges": "+1/0", "above_valence_band_eV": null, "below_conduction_band_eV": null}, {"charges": "0/-1", "above_valence_band_eV": 0.72, "below_conduction_band_eV": 3.48, "kind": "hole localised at the defect"}], "formation_energy_with_fermi_level_at_valence_band_top_eV": {"+1": null, "0": 1.91, "-1": 2.63}, "formation_energy_with_fermi_level_in_mid_gap_eV": 0.53, "growth_for_these_energies": {"favours_the_defect": "most", "chemical_potentials_from_elements_at_0_K_eV": {"Al": -6.62, "Ti": -7.76}, "in_equilibrium_with": ["O₂ gas at 1000 K and 1 bar", "solid Al₂O₃ from the Materials Project"]}, "unpaired_electrons": {"+1": null, "0": 1, "-1": 0}, "capture_of_a_carrier": {"charge_before": 0, "captures": "electron", "zero_phonon_line_eV": 3.48, "relaxation_energy_eV": 1.06, "mean_phonon_energy_meV": 61, "huang_rhys_factor": 17.3, "classical_barrier_to_nonradiative_capture_eV": 1.39, "emission_peak_if_radiative_eV": 2.42, "emission_width_at_300_K_eV": 0.66}}, "ground_state": {"method": "r²SCAN", "program": "our DFT code", "energy_above_hull_meV_per_atom": 8, "magnetic_order": "none"}, "notes_on_the_results": {"notes": ["Aligned by the mean electrostatic potential, HSE06's valence-band top lies 0.61 eV below r²SCAN's, and its conduction-band bottom 0.56 eV above r²SCAN's, whose gap is 3.02 eV with the supercell's settings. Unless it is said below, a deep level stays put while those edges move, so its depth changes by that edge's shift.", "The formation energies and levels are from single points in our DFT code with r²SCAN, at the same k-point, on the structures that VASP relaxed: the perfect cell's and the defect's at charges of +1 and −1, and also as the trapped hole distorts it. The elements' energies are our DFT code's too, as the chemical potentials are. The structures, the spins, the orbitals that decide which states count and the relaxation that follows a capture are VASP's. So are r²SCAN's own gap and band edges above, and the energy by which the perfect crystal traps a carrier, which therefore compares only roughly with the energies here.", "The level (+1/0) isn't settled, since if the localised hole comes out too deep, it comes out too near the valence band. At the level (0/−1) the hole is localised on a single O (one with 1 Al and 2 Ti neighbours). Its energy is taken from the orbital that it empties, in the distorted cell with that orbital filled, since r²SCAN would spread it out, and moves with the valence-band top from r²SCAN to HSE06.", "At a charge of −1, it has 6 O at 1.90 to 1.98 Å, where Ti had 6 O at 1.87 to 2.10 Å. At a charge of +1, it has 6 O at 1.80 to 2.07 Å, where Ti had 6 O at 1.87 to 2.10 Å, and lies 0.3 Å off the site, and one O atom has moved 0.8 Å off its site, and two O have formed a bond of 1.53 Å. At a charge of 0 the defect has the localised hole. 70% of its orbital is on one O. The O's 2 bonds to Ti, of 1.89 to 2.03 Å, lengthen by between 0.14 and 0.23 Å, and its bond to Al, of 1.92 Å, hardly changes.", "At a charge of 0 the defect can capture an electron from the conduction-band bottom, which frees 3.48 eV. The atoms then move, by 1.9 amu^½ Å in mass-weighted distance, and give 1.06 eV to phonons, so the emission peaks at 2.42 eV. Of that relaxation, 0.26 eV is the correction for the cell's size, mostly for the ions' polarisation beyond it. The motion and its forces are only those within the cell. By the forces that set off that motion, the phonons' mean energy is 61 meV, and so the Huang–Rhys factor is 17. That makes the band 0.60 eV wide at half its height in the cold, and 0.66 eV at 300 K. The two states' parabolas cross 1.4 eV up, which is the classical barrier to capture without light. Any error in HSE06's gap passes into these energies. Stiff modes rule the phonons' mean energy, so the Huang–Rhys factor is a lower bound. The electron is taken from its band's edge, though by this method it first traps itself in this crystal, by 0.24 eV, which would lower the zero-phonon line by as much. In our tests in GaN, this method's emission peaks were 0.15 to 0.9 eV too low.", "By this method a hole also traps itself in the perfect crystal, by 0.31 eV, so no more than the rest of its depth binds it to the defect.", "O₂ is taken as no richer than at 1000 K and 1 bar, and all else is at 0 K. With the Fermi level less than 1.56 eV below the conduction-band bottom its energy is below zero, so it would form until it had pushed the Fermi level back.", "The charge 0 is stable by only 0.12 eV, which is within this method's error, so it may not be stable at all. This Al has no valence electron left to give once the defect's charge is −1, so at +1 the further holes are on the host's atoms. Only the nearest neighbours are listed, so longer bonds may be left out. In such a compound of Ti, HSE06's gap may be too wide as well as too narrow, and the levels' depths err with it. The edges' error also passes into the formation energies of charged states, and of those with a shallow or localised carrier.", "With two or more holes, this defect may have a lower structure than the search found, since two O atoms can then bond, and not every pair was tried. So the values that this is likeliest to change aren't given, and the others are for the structures that were found.", "The remaining notes are on the crystal's structure and ground state.", "The crystal lies 8 meV per atom above another structure of this formula, a measured one (COD 7206075) in space group I4_1/amd."]}, "run_times": {"this_property": ["Our DFT code, r²SCAN single point, 5 runs: from 7 s (12 atoms, 72 k-points) to 89 s (96 atoms, 1 k-point) on 4 vCPUs, summing to 4.9 min.", "Our DFT code, HSE06 single point with band energies (12 atoms, 54 k-points, bands at 4 k-points): 35 s on 16 vCPUs (AMD EPYC).", "Our DFT code, r²SCAN single point with band energies, 2 runs (12 atoms, 192 k-points): 8 s (bands at 4 k-points) and 10 s (bands at 18 k-points) on 4 vCPUs.", "Our DFT code, r²SCAN DFPT Γ-point phonons, permittivity and Born charges with their ground state (12 atoms, 72 k-points, further k-points of its own for the field's response): 19 s on 16 vCPUs (AMD EPYC).", "pydefect, finite-size charge corrections, 17 runs: 2 to 4 s each on 4 vCPUs (AMD EPYC), summing to 42 s.", "Its runs, timed or not, include those on the perfect crystal, and any on an element, but not those behind its hull of competing phases."]}}